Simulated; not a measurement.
{"formula": "Rh2In2Ga", "space_group": "P4/mbm", "property": "plasma frequency and Fermi velocity", "method": {"name": "r²SCAN", "program": "The DFT code and BoltzTraP2 26.3.1", "known_error": "In our tests on 28 metals, its plasma frequencies missed the measured ones by 13% in the median and were mostly too high, most of all in the magnets Fe and FeSn, at 1.7 and 2.6 times the measured."}, "notes": ["BoltzTraP2 interpolated the bands from 1920 irreducible k-points. The sums over the Fermi surface are at 300 K, without spin–orbit coupling. The plasma frequency is Drude's, unscreened. All electrons are taken to have one mean free path λ, which isn't calculated. Correlations that make electrons heavier are left out."], "values": {"plasma_frequency_eV": 4.31, "rms_fermi_velocity_1e5_m_per_s": 4.76, "resistivity_times_mean_free_path_1e-16_ohm_m2": 15.0, "lowest_plasma_frequency_eV": 3.63, "highest_plasma_frequency_eV": 5.41, "resistivity_times_mean_free_path_along_best_axis_1e-16_ohm_m2": 12.0, "resistivity_times_mean_free_path_along_worst_axis_1e-16_ohm_m2": 17.0}, "structure": {"cell": {"a": 6.511, "c": 4.111}, "sites": [["Rh", "4g", 0.1538, 0.6538, 0], ["In", "4h", 0.3427, 0.8427, 0.5], ["Ga", "2a", 0, 0, 0]], "relaxed_in": "r²SCAN", "starting_structure": "a calculated one from the Alexandria database"}, "ground_state": {"method": "r²SCAN", "program": "dft", "energy_above_hull_meV_per_atom": 68, "magnetic_order": "none"}, "notes_on_the_results": {"notes": ["The plasma frequency is 3.63 eV in the ab plane and 5.41 along c, with a root mean square of 4.31. On their own k-mesh, these sums have 0.54 states per eV and atom at the Fermi level.", "The resistivity times λ is 17.0 × 10⁻¹⁶ Ω m² in the ab plane and 12.0 along c, with a harmonic mean of 15.0."]}, "run_times": {"this_property": ["r²SCAN single point with band energies (10 atoms, 250 k-points, bands at 54 k-points): 24 s on 4 vCPUs (Intel Xeon).", "r²SCAN single point with band energies, 9 runs (10 atoms, 250 k-points): from 11 s (bands at 120 k-points) to 33 s (bands at 740 k-points) on 16 vCPUs (Intel Xeon), summing to 2.8 min.", "BoltzTraP2, band interpolation and Boltzmann transport, 5 runs (10 atoms, 5 bands): from 6 s (54 irreducible k-points) to 31 s (1,920 irreducible k-points) on 4 vCPUs (AMD EPYC), summing to 60 s.", "Together these used 51 vCPU-minutes."]}}